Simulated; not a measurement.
{"formula": "BaPdPtO6", "space_group": "P312", "property": "lattice thermal conductivity", "of": {"temperature_K": 300}, "method": {"name": "the phonons' Boltzmann equation with three-phonon, four-phonon and isotope scattering but none by spins, and wave-like tunnelling between branches, on forces from r²SCAN", "program": "The DFT code, phono3py 4.13 and FourPhonon 1.3, with our own scripts for the force constants", "known_error": "In our test of r²SCAN near 300 K on 44 crystals that are bonded in three dimensions, it lay typically 13% above single crystals' measured values and 50% above polycrystals', and one in ten was off by a factor of 2. None of those was a metal or a magnet, or held hydrogen."}, "notes": ["Pd and Pt are ordered here on sites with like surroundings, over which a real sample may mix them at random. The conductivity is the ordered model's. Scattering by disorder is left out, so the disordered alloy's may be several times lower, above all where it mixes unlike masses.", "The conductivity is a mean over directions, for the perfect lattice as it is at 0 K, whether or not that survives to this temperature.", "The force constants were fitted to the forces in 78 randomly displaced supercells, without the long-range forces of Born charges, for which the crystal's gap in r²SCAN is too narrow.", "The forces are those of the antiferromagnetic state that was calculated, at 0 K. Heat that the spins carry is left out, and so is their scattering of phonons. That scattering would lower the lattice's part, above all where the spins are disordered. In our test at 300 K, MnF₂, MnO and MnTe, and NiO and Fe₂O₃ with a U, came out at 0.7 to 1.4 times their measured conductivities, but Cr₂O₃ at 3.4 times.", "The strongest bonds set the cubic forces' share, which says little of a loosely held atom.", "The carriers' medians are weighted by the heat that each mode carries, and that of the free path needn't be the product of the other two. These medians follow whichever modes still carry the heat, so more scattering can raise them.", "The carriers' speed along a direction is only its part that way, and the figures that name no direction are of the mean.", "Branches are counted from the lowest at each wavevector.", "The phonons' mesh has 1,089 wavevectors, and a listed mode's share of the heat is that of all its equivalent wavevectors together. The modes nearest Γ also stand for the longer waves that the mesh misses, so their shares, and those of the lowest frequencies, depend on the mesh.", "Tunnelling between branches is in the conductivity, and is left out of the shares of the heat and of the medians.", "The grains' walls are taken to scatter every phonon. The values by axis within one grain include tunnelling.", "The heat capacity and the diffusivity too are the vibrations' alone.", "Wavevectors q are in the reciprocal axes of the conventional cell.", "The values leave out spin–orbit coupling.", "The remaining notes are on the crystal's structure and ground state.", "With spin–orbit coupling a gap in r²SCAN is usually too narrow, so it needn't be nearer the real one than the gap without.", "The magnetic orders were compared without spin–orbit coupling, which is strong on Pt, and can change which is lowest.", "r²SCAN can choose the wrong magnetic order, or give one to a crystal that really has none."], "caution": "Some of these results are doubtful; see the notes after them.", "values": {"conductivity_W_per_m_K": 5.9, "conductivity_by_axis_W_per_m_K": {"a": 7.4, "b": 7.4, "c": 3.1}, "isotopically_pure_conductivity_W_per_m_K": 6.0, "conductivity_in_100_nm_grains_W_per_m_K": 4.6, "conductivity_by_axis_within_one_100_nm_grain_W_per_m_K": {"a": 5.8, "b": 5.8, "c": 2.1}, "frequency_below_which_heat_is_carried_in_100_nm_grains_cm-1": {"50%": 71, "90%": 241}, "percent_of_heat_by_the_lowest_three_branches_in_100_nm_grains": 55, "lattice_thermal_diffusivity_mm2_per_s": 2.8, "isochoric_heat_capacity_MJ_per_m3_K": 2.09, "heat_carriers": {"median_free_path_nm": 18, "median_speed_km_per_s": 2.2, "median_lifetime_ps": 8.9, "percent_of_heat_capacity_that_carries_half_the_heat": 5.0}, "heat_carriers_along_the_best_direction": {"median_speed_km_per_s": 1.8, "median_lifetime_ps": 8.1, "percent_of_heat_capacity_that_carries_half_the_heat": 3.1}, "heat_carriers_along_the_worst_direction": {"median_speed_km_per_s": 1.5, "median_lifetime_ps": 16, "percent_of_heat_capacity_that_carries_half_the_heat": 0.69}, "frequency_below_which_heat_is_carried_cm-1": {"50%": 63, "90%": 218}, "percent_of_heat_by_frequency_cm-1": {"0 to 50": 35, "50 to 100": 32, "100 to 150": 12, "150 to 200": 8, "200 to 250": 6, "250 to 300": 3, "over 300": 4}, "percent_of_heat_by_branch": {"1": 19, "2": 23, "3": 21, "4": 3, "5": 1, "6": 8, "7 to 27": 25}, "modes_that_carry_the_most_heat": [{"branch": 3, "at": "q = (1/11, 0, 0)", "equivalent_wavevectors": 6, "frequency_cm-1": 34, "speed_km_per_s": 4.9, "lifetime_ps": 47, "percent_of_heat": 5.8}, {"branch": 3, "at": "q = (1/11, 0, 1/9)", "equivalent_wavevectors": 12, "frequency_cm-1": 42, "speed_km_per_s": 4.4, "lifetime_ps": 18, "percent_of_heat": 3.1}, {"branch": 2, "at": "q = (1/11, 0, 1/9)", "equivalent_wavevectors": 12, "frequency_cm-1": 22, "speed_km_per_s": 2.4, "lifetime_ps": 46, "percent_of_heat": 2.3}, {"branch": 3, "at": "q = (0, 0, 1/9)", "equivalent_wavevectors": 2, "frequency_cm-1": 26, "speed_km_per_s": 3.9, "lifetime_ps": 72, "percent_of_heat": 2.0}, {"branch": 2, "at": "q = (1/11, 1/11, 0)", "equivalent_wavevectors": 6, "frequency_cm-1": 28, "speed_km_per_s": 2.6, "lifetime_ps": 50, "percent_of_heat": 1.3}, {"branch": 3, "at": "q = (1/11, 1/11, 0)", "equivalent_wavevectors": 6, "frequency_cm-1": 56, "speed_km_per_s": 4.2, "lifetime_ps": 15, "percent_of_heat": 1.1}, {"branch": 1, "at": "q = (1/11, 0, 1/9)", "equivalent_wavevectors": 12, "frequency_cm-1": 20, "speed_km_per_s": 2.5, "lifetime_ps": 19, "percent_of_heat": 1.0}, {"branch": 3, "at": "q = (2/11, 0, 1/9)", "equivalent_wavevectors": 12, "frequency_cm-1": 66, "speed_km_per_s": 3.4, "lifetime_ps": 11, "percent_of_heat": 0.9}], "heat_capacity_weighted_anharmonic_linewidth_percent_of_frequency": 1.1, "cubic_forces_at_classical_thermal_displacements_percent_of_harmonic": 14, "four_phonon_percent_of_heat_carrying_phonons_scattering": 7, "tunnelling_percent_of_conductivity": 2}, "structure": {"cell": {"a": 5.233, "c": 5.756}, "sites": [["Ba", "1a", 0, 0, 0], ["Pd", "1d", "1/3", "2/3", 0.5], ["Pt", "1f", "2/3", "1/3", 0.5], ["O", "6l", 0.3798, 0.0034, 0.6896]], "relaxed_in": "r²SCAN", "starting_structure": "a calculated one from the Alexandria database"}, "ground_state": {"method": "r²SCAN", "program": "dft", "energy_above_hull_meV_per_atom": 85, "magnetic_order": "antiferromagnetic"}, "notes_on_the_results": {"notes": ["The conductivity would be 9% higher without four-phonon scattering, and 1% lower in the relaxation-time approximation.", "Our own correction for the longest sound waves, which phono3py's mesh samples poorly, gives 7% of the conductivity.", "By the fitted force constants, the lowest optical mode at Γ is 87 cm⁻¹, moving the atoms mostly perpendicular to c, with 74% of its kinetic energy on Ba and 13% on Pt; and the lowest mode of the waves that double the cell, at L, is 33 cm⁻¹, moving the atoms mostly perpendicular to c, with 36% of its kinetic energy on Ba, 29% on Pt, 21% on O and 15% on Pd. Under 40 cm⁻¹ the fit can be off by tens of cm⁻¹, and can hide a weak instability. A mode can be low because its atoms are heavy, so these shares needn't show which atom is held most loosely.", "A separate calculation of its harmonic spectrum, by frozen waves, found no imaginary mode at its own wavevectors.", "The remaining notes are on the crystal's structure and ground state.", "Without a U, the gap in r²SCAN of a compound with moments on an open d shell can be several times too narrow."]}, "run_times": {"this_property": ["Drawing of randomly displaced supercells: 3 s on 4 vCPUs (AMD EPYC).", "r²SCAN single point, 82 runs (spin-polarised): from 32 s (54 atoms, 20 k-points) to 3.3 min (90 atoms, 30 k-points) on 16 vCPUs (AMD EPYC), summing to 2.0 h.", "phono3py and FourPhonon, phonon Boltzmann transport with three-phonon scattering and randomly sampled four-phonon processes, after a fit of force constants to given forces (9 atoms, 1,089 three-phonon q-points): 3.8 min on 16 vCPUs (Intel Xeon).", "Together these used 32 vCPU-hours."]}}